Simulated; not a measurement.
{"formula": "TiVWCr", "space_group": "F-43m", "property": "Bader charges", "method": {"name": "r²SCAN, with Bader's analysis of the density", "program": "our DFT code", "known_error": "In our tests on over 100 crystals, our DFT code's and VASP's mean charges of an element differed by 0.01 e in the median, and by about 0.3 e at most, in perchlorates, where our DFT code's match a calculation with all the electrons."}, "notes": ["A Bader charge is not an oxidation state: in a salt it's usually smaller, and in an alloy it also counts how the atoms share the space.", "Our own script averages the atoms' charges, and gives any maximum of the density on a bond between two like atoms of a non-metal or metalloid to those atoms.", "Electrons between the atoms, as in an electride, count as an atom's unless the density has a maximum there.", "The values leave out spin–orbit coupling.", "The remaining notes are on the crystal's structure and ground state.", "r²SCAN puts the magnetic metals Cr, Fe and Co too low in energy beside many of their compounds, so one that has been made can seem unstable, most of all where that element is among its competing phases.", "r²SCAN can give a metal moments that are too large, or that the real one lacks, and can choose the wrong order."], "caution": "The crystal's structure or ground state is in some doubt; see the notes after the results.", "structure": {"cell": {"a": 6.119}, "sites": [["Ti", "4a", 0, 0, 0], ["V", "4c", 0.25, 0.25, 0.25], ["W", "4b", 0.5, 0.5, 0.5], ["Cr", "4d", 0.75, 0.75, 0.75]], "relaxed_in": "r²SCAN", "starting_structure": "a calculated one from the Alexandria database"}, "values": {"mean_charges_e": {"Ti": 1.14, "V": 0.43, "W": -1.34, "Cr": -0.23}, "mean_basin_volumes_Å3": {"Ti": 10.2, "V": 11.8, "W": 21.7, "Cr": 13.6}}, "ground_state": {"method": "r²SCAN", "program": "our DFT code", "energy_above_hull_meV_per_atom": 100, "magnetic_order": "antiferromagnetic"}, "notes_on_the_results": {"notes": ["The remaining notes are on the crystal's structure and ground state.", "In its magnetic order, a distortion strains the crystal by up to 0.9% and shifts atoms by up to 0.02 Å, which is averaged out in the structure that is given."]}, "run_times": {"this_property": ["Our DFT code, r²SCAN single point with Bader charges (8 atoms, 864 k-points, spin-polarised): 54 s on 16 vCPUs (AMD EPYC)."]}}